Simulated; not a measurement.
{"formula": "BaTm2ZnO5", "space_group": "Pnma", "property": "effective masses", "method": {"name": "r²SCAN without spin–orbit coupling or phonons, as the bare bands' conductivity masses, averaged over each edge's carriers at 300 K", "program": "Our DFT code and BoltzTraP2 26.3.1", "known_error": "We have no test with 4f electrons in the core, and in our tests against HSE06 with spin–orbit coupling, r²SCAN's mean masses were 8% off for the electrons of 12 semiconductors and 13% off for the holes of nine, which were mostly too light."}, "notes": ["A carrier's mass is the harmonic mean over directions.", "The distance to the next band is the least at one k-point, among the states within 0.1 eV of the edge.", "Real 4f levels, which are left out, can lie within the gap, and then take the place of a band edge.", "The remaining notes are on the crystal's structure and ground state.", "Tm is calculated as trivalent, with its 4f electrons held in the core, so their moment and levels are left out. Its PAW file is pslibrary's, regenerated with an added f projector that was set by agreement with VASP.", "Tm's empty 4f level may really lie below the conduction band, and narrow the gap.", "The gap in r²SCAN is usually too narrow, unless a real 4f level lies inside it."], "structure": {"cell": {"a": 12.168, "b": 5.64, "c": 6.968}, "sites": [["Ba", "4c", 0.1008, 0.25, 0.0781], ["Tm", "4c", 0.2079, 0.25, 0.6213], ["Tm", "4c", 0.4256, 0.25, 0.9012], ["Zn", "4c", 0.349, 0.25, 0.3092], ["O", "4c", 0.3979, 0.25, 0.5787], ["O", "8d", 0.0659, 0.5006, 0.6639], ["O", "8d", 0.2246, 0.5004, 0.3617]], "relaxed_in": "r²SCAN", "starting_structure": "a measured one from the Crystallography Open Database"}, "values": {"electron_mass_mₑ": 0.87, "electron_masses_by_direction_mₑ": {"along b": 0.65, "along c": 0.88, "along a": 1.3}, "electron_density_of_states_mass_mₑ": 0.81, "effective_density_of_conduction_states_at_300_K_per_cm3": 1.8e+19, "conduction_bottom_at": "Γ", "distance_to_the_next_conduction_band_eV": 0.04, "hole_mass_mₑ": 1.1, "hole_masses_by_direction_mₑ": {"along b": 0.58, "along a": 1.0, "along c": 12}, "hole_density_of_states_mass_mₑ": 1.8, "effective_density_of_valence_states_at_300_K_per_cm3": 6.1e+19, "valence_top_at": "Γ", "distance_to_the_next_valence_band_eV": 0.0}, "ground_state": {"method": "r²SCAN", "program": "our DFT code", "energy_above_hull_meV_per_atom": 3, "magnetic_order_without_4f_moments": "none"}, "run_times": {"this_property": ["Our DFT code, r²SCAN single point with band energies, 6 runs (36 atoms, 24 k-points): from 22 s (bands at 30 k-points) to 80 s (bands at 320 k-points) on 16 vCPUs (AMD EPYC), summing to 4.8 min.", "BoltzTraP2, band interpolation and Boltzmann transport (36 atoms, 6 bands, 465 irreducible k-points): 14 s on 4 vCPUs (AMD EPYC).", "Together these used 77 vCPU-minutes."]}}